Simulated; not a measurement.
{"formula": "Rb2SrCu3F12", "space_group": "C2/m", "property": "electric field gradients and quadrupole couplings", "method": {"name": "r²SCAN", "program": "dft", "known_error": "In our tests on 74 crystals, none a known magnet or with a U, 83 quadrupole couplings lay typically 10% from the measured ones, but small ones can be far off, and in four salts with nearly degenerate d orbitals Fe's Mössbauer splittings were mostly 1.6 to 3 times too large."}, "notes": ["The gradients are for atoms at rest. Vzz is the tensor's principal value of largest size. A coupling is the size of eQVzz/h, for the isotope's tabulated quadrupole moment Q (Stone, IAEA, INDC(NDS)-0833, 2021). A site's number counts its element's sites in the structure's order.", "The gradients are those of the magnetic state, whose order, uneven filling of the orbitals or slight distortion can give a site a gradient or an asymmetry that the structure's symmetry forbids. Where it makes a site's atoms differ, the largest is given. An NQR line leaves out the hyperfine field of that order, which would split it.", "The remaining notes are on the crystal's structure and ground state.", "A non-collinear magnetic order, of which none was calculated, may be lower.", "Without a U, r²SCAN can turn an insulating oxide or halide with moments into a metal.", "r²SCAN can give a metal moments that are too large, or that the real one lacks, and can choose the wrong order."], "caution": "Some of these results are doubtful; see the notes after them.", "values": {"sites": {"Rb": {"Vzz_1e21_V_per_m2": -1.07, "asymmetry": 0.4, "isotope": "87Rb", "quadrupole_coupling_size_MHz": 3.46, "highest_NQR_line_MHz": 1.78}, "Sr": {"Vzz_1e21_V_per_m2": 8.14, "asymmetry": 0.27, "isotope": "87Sr", "quadrupole_coupling_size_MHz": 60.0, "highest_NQR_line_MHz": 9.94}, "Cu1": {"Vzz_1e21_V_per_m2": 1.76, "asymmetry": 0.67, "Vzz_axis": "towards a neighbouring F", "isotope": "63Cu", "quadrupole_coupling_size_MHz": 9.38, "highest_NQR_line_MHz": 5.03}, "Cu2": {"Vzz_1e21_V_per_m2": -7.28, "asymmetry": 0.04, "Vzz_axis": "towards a neighbouring F", "isotope": "63Cu", "quadrupole_coupling_size_MHz": 38.7, "highest_NQR_line_MHz": 19.4}, "F1": {"Vzz_1e21_V_per_m2": 12.5, "asymmetry": 0.11}, "F2": {"Vzz_1e21_V_per_m2": 13.2, "asymmetry": 0.08}, "F3": {"Vzz_1e21_V_per_m2": 16.0, "asymmetry": 0.22}, "F4": {"Vzz_1e21_V_per_m2": 11.8, "asymmetry": 0.12}}}, "structure": {"cell": {"a": 12.007, "b": 7.435, "c": 7.201, "beta": 123.44}, "sites": [["Rb", "4i", 0.4026, 0, 0.6386], ["Sr", "2a", 0, 0, 0], ["Cu", "2c", 0, 0, 0.5], ["Cu", "4e", 0.25, 0.25, 0], ["F", "4i", 0.1193, 0, 0.4096], ["F", "4i", 0.2655, 0, 0.1034], ["F", "8j", 0.0952, 0.1891, 0.7126], ["F", "8j", 0.1345, 0.2823, 0.0927]], "relaxed_in": "r²SCAN", "starting_structure": "a calculated one from the Alexandria database"}, "ground_state": {"method": "r²SCAN", "program": "dft", "energy_above_hull_meV_per_atom": 1, "magnetic_order": "ferrimagnetic", "kind_of_order_is_decided_in_this_method": false}, "notes_on_the_results": {"notes": ["By Löwdin's projections, Cu1's d orbitals hold 8.85 electrons, and dxy + dx²−y² − (dxz + dyz)/2 − dz² is +0.12, with z along the axis of Vzz; Cu2's d orbitals hold 8.91 electrons, and dxy + dx²−y² − (dxz + dyz)/2 − dz² is −0.24, with z along the axis of Vzz. These counts move charge from anions to cations, so they compare only between sites with like neighbours, and to about 0.03 electron. A positive imbalance makes Vzz more positive, but uneven p orbitals, which aren't counted, often outweigh it.", "At Rb, Sr, F1, F2, F3 and F4, a coarser mesh of k-points may change the gradient by up to a quarter, or by 0.04 × 10²¹ V/m² where it is small.", "The remaining notes are on the crystal's structure and ground state.", "The crystal's relaxation began in space group R-3m with 18 atoms in the primitive cell, and didn't keep that symmetry.", "The magnetic order is undecided, since the lowest states are too close to rank with confidence.", "The ground state's Fermi level lies about 0.5 eV above a gap of about 0.4 eV, with 1 electron between them for every 18 atoms."]}, "run_times": {"this_property": ["r²SCAN single point with electric field gradients, 2 runs (18 atoms, spin-polarised): 48 s (7×7×7 k-mesh) and 59 s (9×9×9 k-mesh) on 16 vCPUs.", "r²SCAN single point (18 atoms, 400 k-points, spin-polarised): 2.6 min on 16 vCPUs (Intel Xeon).", "Together these used 70 vCPU-minutes."]}}